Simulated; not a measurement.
{"what": "the C 1s, O 1s, Ga 2p and In 3d XPS lines at a defect", "defect": "C in place of O", "passivant": "H", "place": "1.9 Å into the amorphous InGa₃Zn₂O₈ from interface 1, amorphous InGa₃Zn₂O₈ under amorphous HfO₂", "stack": "amorphous HfO₂ on amorphous InGa₃Zn₂O₈", "model": "The clean cell has 260 atoms and is 11.0 × 11.0 Å in the plane. It repeats 14 Å of amorphous InGa₃Zn₂O₈ and 12 Å of amorphous HfO₂, with no vacuum. The periodic stack has 14 Å of amorphous InGa₃Zn₂O₈ and 12 Å of amorphous HfO₂, with two abrupt interfaces and no hydrogen. Both glasses were melted and quenched together, with walls to keep their cations from mixing, on the learned potential NEP89, and then annealed on the learned potential PET-MAD, while a restraint kept the layers from polarising along the normal. This one was chosen from 8 that r²SCAN relaxed, by their energies, gaps, built-in fields and odd coordinations. It was quenched as InGaZnO₄, and Ga then replaced half of the In, evenly in depth and on the sites with fewer neighbours. r²SCAN aged it by keeping whichever of 601 local disturbances lowered it, and relaxed its atoms and its period at a fixed area. The glass rearranged on that replacement, with atoms moving by up to 2.3 Å, so a site may have other neighbours than in the InGaZnO₄ stack. It is one model of many possible local structures.", "method": "XPS binding energies by ΔSCF in VASP 6.6.1, with plane waves to 420 eV and PAW potentials, in the screened hybrid HSE06, the meta-GGA r²SCAN and the GGA PBEsol, each self-consistent. A binding energy is the total energy with one core electron taken from one atom, less the ground state's, with the atoms held. The valence electrons relax about the hole. The hole is spherical and has no spin, and the other core electrons are frozen, so there are no multiplets, spin–orbit splittings, satellites or widths. The structures were relaxed beforehand in our DFT code's HSE06. The runs have the one k-point (¼, ¼, ¼). The electron leaves the cell, and the hole's periodic images are removed by this study's own solution of Komsa and Pasquarello's model, with the layers' calculated optical permittivities. That leaves a lone hole at its nearest interface, with the thick layer on each side going on for ever, and with any layer of under 8.5 Å between them as it is. No layer has free carriers. The defect has the lowest form that a search found near its site, from starts that were built by rule or proposed by learned potentials. It's named as it was built, and its bonds show what it became. Only a few of the added and near atoms have a hole. Most near ones were picked for a bond to an added atom or for the largest change of their potential in our DFT code, so they aren't typical. Each charge has the spin that a search for lower electronic states found in our DFT code, and keeps it with the hole. Of the charges that stayed at the defect, those given are up to three that HSE06 has lowest as the Fermi level crosses the upper half of the gap of amorphous InGa₃Zn₂O₈, with the one at its top, and the neutral one of a bare O vacancy. None under −4 was tried, and those over +4 only for some impurities and added protons. The defect's own images are removed by that model too, with static permittivities, and its cell is lined up with the clean stack at the far atoms. The PAW files are C, Ga_d, H, Hf_sv_GW, In_d, O and Zn. VASP's warning from BRMIX comes once, as a charged cell's run starts from neutral atoms' densities, and is harmless there. Where mixing didn't settle, a run went on by direct minimisation, and any error from FEXCP is that first try's.", "known_errors": "Against measurements, this study's HSE06 values (r²SCAN's at metals) were off on average by 0.32 eV (28.4%) in 55 shifts of atoms at interfaces or defects (with the right sign in 50 of the 51 of 0.3 eV or more), 0.33 eV (12.1%) in 16 shifts between layers (with the right sign in 16 of the 16 of 0.3 eV or more) and 0.42 eV (42% of a typical shift of 1 eV) in 38 lines counted from another element's or from a metal's Fermi level. Our marks are 25% with nine right signs in ten for each of the first two groups, and 0.5 eV for the third. By those, the first misses. Without GeO₂'s values, whose miss led us to change Ge's PAW file, the first group was 0.29 eV (26.6%) off, and the first misses. 49 more measured values have no calculated one. A measured peak's assignment to a bonding is itself often inferred, and some were measured on another shell, as Ga's and Ge's 3d. Of the shifts in the first two groups, O's 12 were 0.50 eV (32.1%) off; Ga's 6 were 0.39 eV (55%) off, too small; In's 2 were 0.20 eV (41%) off, too small. As a test of the frozen core, HSE06's shifts between gas molecules were set against all-electron ΔSCF in PySCF: C 1s was, on average over 6 shifts, 0.09 eV (2%) off, mostly too large; O 1s was, on average over 15 shifts, 0.02 eV (1%) off; Ga 2p was, on average over 2 shifts, 0.08 eV (5%) too large; In 3d was, in one shift, within 0.01 eV (1%). In r²SCAN, a cell of twice the area moved six shifts in three clean stacks by up to 0.04 eV (4% of a shift of 1 eV), and a 4 × 4 mesh of k-points by up to 0.01. A shift between two layers includes this model's interface dipole. Its error can only be judged from the band offsets, which have the functional's own error too. Over this study's defects the size checks average 0.02, 0.03 and 0.07 eV at charges 0, ±1 and ±2 (about 9, 3 and 6% of the initial-state changes), though far-reaching forms have none. At ±3 and ±4, where few have one, the correction for the defect's images averages 0.4 eV (25%). No higher charge has one, so those are the least sure. ", "notes": ["With the defect in charge +7, O196 lies 1.7 Å from its own site in the clean stack; C261 lies 1.9 Å from the site of O227, on which it was put; 59 bonds beyond the defect's own atoms have formed or broken, so the changes include a rearrangement of the stack; the far atoms' levels scatter by up to 0.19 eV about the model of its charge (19% of a shift of 1 eV), so the correction and line-up that all its values share are less sure. ", "Its lines weren't calculated.", "No value is given where a run didn't converge or gave no result. That is so in HSE06 for C261 in charge +7.", "No value is given where the hole pulls an empty level under the filled ones, and draws electrons into it, which sudden photoemission need not do. That is so in r²SCAN and PBEsol for C261 in charge +7."], "conventions": "A shift is positive where the binding energy is higher, and counts from a layer's mean line in the clean stack: O 1s, Ga 2p and In 3d from that of the amorphous InGa₃Zn₂O₈ and O 1s from that of the amorphous HfO₂. A mean line is that of the layer's regular inner atoms, with their mean initial state and the mean screening of up to three of them. A shift's initial-state part is that of the core's Kohn–Sham level in the ground state, and its final-state part is the rest, which comes from how the hole is screened. Where both layers have an element, each atom's shift counts from the layer in which it lies. No shift between the two layers is given, since this model's interface dipole is probably far from a real stack's. Each binding energy is calculated as a difference from the same line in a gas, and put on an absolute scale by the measured C 1s at 290.91 eV in CH₄ (as given in Huang, J. Chem. Theory Comput., 20, 7990, 2024) and O 1s at 539.9 eV in H₂O (as given in Huang, J. Chem. Theory Comput., 20, 7990, 2024). A shift uses no measured value. The valence edge of amorphous InGa₃Zn₂O₈ is its bulk's, at the layer's middle in the clean stack, in each functional's own bands, and a crystal's includes spin–orbit coupling. Its distance from this cell's last filled level is our DFT code's, with r²SCAN's for PBEsol. A measurement from the Fermi level is higher by that level's height over the edge. An IAO charge is an atom's charge in our DFT code's intrinsic atomic orbitals, in HSE06, without the hole. Atoms keep their numbers in the clean stack. A depth counts from the plane that divides two layers, which an interface's own atoms can lie on either side of. Interface 1 is amorphous InGa₃Zn₂O₈ under amorphous HfO₂. Interface 2 is amorphous InGa₃Zn₂O₈ over amorphous HfO₂. Added atoms follow the last. A change is an atom's binding energy with the defect, less its own in the clean stack. Places in Å count from the defect's centre, with z across the layers. In the model of the images the defect is three Gaussian charges of either sign, at that centre and 4 Å above and below it, which add up to its own and are fitted to the far atoms' levels.", "mean_lines_of_the_clean_stack": [{"line": "In 3d", "layer": "amorphous InGa₃Zn₂O₈", "inner_atoms": 5, "of_which_a_hole_counts_in_the_mean": 3, "shift_eV": "the zero", "In 3d binding energy from the valence edge of amorphous InGa₃Zn₂O₈, less that of gaseous InCl₃ from the vacuum, eV": {"HSE06": -11.18, "r²SCAN": -10.41, "PBEsol": -10.19}, "standard_deviation_of_their_initial_state_shifts_in_PBEsol_eV": 0.11, "slope_of_the_layer's_initial_state_shifts_along_z_in_PBEsol_eV_per_nm": 0.4, "part of the line that is screening by the other layers, in the continuum model, eV": -0.01}, {"line": "Ga 2p", "layer": "amorphous InGa₃Zn₂O₈", "inner_atoms": 17, "of_which_a_hole_counts_in_the_mean": 3, "shift_eV": "the zero", "Ga 2p binding energy from the valence edge of amorphous InGa₃Zn₂O₈, less that of gaseous GaCl₃ from the vacuum, eV": {"HSE06": -11.01, "r²SCAN": -10.26, "PBEsol": -10.03}, "standard_deviation_of_their_initial_state_shifts_in_PBEsol_eV": 0.29, "slope_of_the_layer's_initial_state_shifts_along_z_in_PBEsol_eV_per_nm": 0.4, "part of the line that is screening by the other layers, in the continuum model, eV": -0.01}, {"line": "O 1s", "layer": "amorphous InGa₃Zn₂O₈", "inner_atoms": 45, "of_which_a_hole_counts_in_the_mean": 3, "shift_eV": "the zero", "O 1s binding energy from the valence edge of amorphous InGa₃Zn₂O₈, eV": {"HSE06": 528.02, "r²SCAN": 528.84, "PBEsol": 529.15}, "standard_deviation_of_their_initial_state_shifts_in_PBEsol_eV": 0.37, "slope_of_the_layer's_initial_state_shifts_along_z_in_PBEsol_eV_per_nm": 0.4, "part of the line that is screening by the other layers, in the continuum model, eV": -0.01}, {"line": "O 1s", "layer": "amorphous HfO₂", "inner_atoms": 43, "of_which_a_hole_counts_in_the_mean": 3, "shift_eV": "the zero", "standard_deviation_of_their_initial_state_shifts_in_PBEsol_eV": 0.21, "slope_of_the_layer's_initial_state_shifts_along_z_in_PBEsol_eV_per_nm": 0.06, "part of the line that is screening by the other layers, in the continuum model, eV": 0.01}], "the_same_atoms_in_the_clean_stack": [{"atom": "O196", "place": "3.2 Å into the amorphous InGa₃Zn₂O₈ from interface 1", "bonds_angstrom": {"Ga12": 1.855, "Zn51": 2.08, "In34": 2.194, "In23": 2.369}, "iao_charge": -0.9, "O 1s shift, eV": {"HSE06": 0.0, "r²SCAN": -0.01, "PBEsol": -0.02}, "parts_of_PBEsol's_shift_eV": {"initial_state": 0.17, "final_state": -0.19}}, {"atom": "Ga12", "place": "3.0 Å into the amorphous InGa₃Zn₂O₈ from interface 1", "bonds_angstrom": {"O227": 1.79, "O212": 1.827, "O196": 1.855, "O112": 1.903}, "iao_charge": 1.07, "Ga 2p shift, eV": {"HSE06": -0.2, "r²SCAN": -0.19, "PBEsol": -0.16}, "parts_of_PBEsol's_shift_eV": {"initial_state": -0.09, "final_state": -0.07}}, {"atom": "In26", "place": "3.5 Å into the amorphous InGa₃Zn₂O₈ from interface 1", "bonds_angstrom": {"O227": 2.08, "O191": 2.082, "O95": 2.123, "O105": 2.203, "O251": 2.213, "O211": 2.455}, "iao_charge": 1.19, "In 3d shift, eV": {"HSE06": -0.13, "r²SCAN": -0.12, "PBEsol": -0.12}, "parts_of_PBEsol's_shift_eV": {"initial_state": -0.13, "final_state": 0.01}}], "with_the_defect": [{"net_spin_moment_mu_B": 0, "place": "2.9 Å into the amorphous InGa₃Zn₂O₈ from interface 1", "new_bonds_angstrom": {"Ga2–O218": 1.94, "Ga8–O206": 1.93, "Ga12–O113": 1.85, "Ga12–O237": 1.9, "Ga15–O76": 1.83, "Ga16–O203": 2.06, "Ga21–O104": 1.91, "Ga21–O114": 2.03, "Ga22–O245": 2.22, "In26–O196": 2.34, "In28–O257": 2.23, "Ga33–O197": 1.8, "Zn41–O251": 2.05, "Zn42–O69": 2.0, "Zn43–O74": 2.29, "Zn51–O113": 1.97, "Zn55–O213": 1.97, "Zn57–O117": 1.99, "Zn60–O85": 1.98, "Zn60–O114": 2.14, "O85–C261": 1.23, "O112–C261": 1.29, "O136–Hf147": 2.26, "O137–Hf174": 2.12, "Hf171–O255": 2.47, "Hf173–O214": 2.18, "Hf178–O242": 2.09, "O196–H262": 0.97, "O237–C261": 1.32}, "broken_bonds_angstrom": {"Ga2–O91": 3.5, "Ga2–O195": 3.16, "Ga8–O112": 4.73, "Ga8–O211": 3.76, "Ga12–O112": 2.56, "Ga13–O206": 2.35, "Ga15–O218": 3.17, "Ga15–O237": 4.39, "Ga20–O197": 4.62, "Ga21–O85": 2.89, "In23–O114": 3.54, "In23–O196": 3.85, "In25–O116": 2.79, "In26–O251": 2.53, "In28–O132": 3.05, "Ga29–O251": 2.63, "Ga33–O213": 4.22, "In34–O196": 2.58, "In39–O181": 2.66, "Zn41–O85": 3.72, "Zn42–O112": 5.8, "Zn43–O69": 3.26, "Zn51–O196": 3.39, "Zn55–O182": 3.06, "Zn57–O85": 3.59, "Zn59–O209": 4.01, "Zn60–O82": 3.43, "Zn60–O109": 2.59, "O113–Hf144": 3.43, "O137–Hf170": 3.25, "Hf144–O237": 3.87, "Hf159–O214": 3.09, "Hf172–O242": 3.54, "Hf179–O193": 3.25}, "atoms_with_a_hole": [{"atom": "C261", "which": "added", "place": "1.7 Å into the amorphous InGa₃Zn₂O₈ from interface 1", "bonds_angstrom": {"O85": 1.232, "O112": 1.288, "O237": 1.324}, "bond_angles_degrees": [115, 120, 125], "iao_charge": 0.78}, {"atom": "O196", "which": "bonded to the added H", "place": "3.4 Å into the amorphous InGa₃Zn₂O₈ from interface 1", "bonds_angstrom": {"H262": 0.965, "Ga12": 1.853, "In26": 2.344}, "bond_angles_degrees": [93, 109, 122], "iao_charge": -0.72, "O 1s shift, eV": {"HSE06": 3.0, "r²SCAN": 2.95, "PBEsol": 2.74}, "parts_of_PBEsol's_shift_eV": {"initial_state": 1.99, "final_state": 0.75}, "change_eV": {"HSE06": 3.0, "r²SCAN": 2.96, "PBEsol": 2.76}, "parts_of_PBEsol's_change_eV": {"initial_state": 1.82, "final_state": 0.94}}, {"atom": "Ga12", "which": "2.0 Å from the defect's centre", "place": "1.8 Å into the amorphous InGa₃Zn₂O₈ from interface 1", "bonds_angstrom": {"O212": 1.843, "O113": 1.848, "O196": 1.853, "O237": 1.898}, "iao_charge": 1.11, "Ga 2p shift, eV": {"HSE06": 1.7, "r²SCAN": 1.67, "PBEsol": 1.59}, "parts_of_PBEsol's_shift_eV": {"initial_state": 1.53, "final_state": 0.06}, "change_eV": {"HSE06": 1.9, "r²SCAN": 1.86, "PBEsol": 1.75}, "parts_of_PBEsol's_change_eV": {"initial_state": 1.62, "final_state": 0.13}}, {"atom": "In26", "which": "2.9 Å from the defect's centre", "place": "3.6 Å into the amorphous InGa₃Zn₂O₈ from interface 1", "bonds_angstrom": {"O191": 2.038, "O211": 2.098, "O95": 2.14, "O105": 2.16, "O196": 2.344}, "iao_charge": 1.25, "In 3d shift, eV": {"HSE06": 1.0, "r²SCAN": 0.97, "PBEsol": 0.93}, "parts_of_PBEsol's_shift_eV": {"initial_state": 0.89, "final_state": 0.04}, "change_eV": {"HSE06": 1.13, "r²SCAN": 1.09, "PBEsol": 1.06}, "parts_of_PBEsol's_change_eV": {"initial_state": 1.02, "final_state": 0.04}}], "near_atoms_angstrom": {"O112": [0.66, 0.66, 0.0], "C261": [0.18, 0.96, 1.15], "H262": [-0.18, -0.96, -1.15], "O196": [-0.56, -1.63, -0.57], "O237": [-0.12, -0.07, 1.91], "Ga12": [0.39, -1.67, 1.02], "O85": [-0.07, 2.11, 1.54], "Ga20": [2.42, 1.09, -0.68], "In26": [-2.72, -0.71], "O211": [-1.85, -2.17], "O212": [2.23, -1.79, 1.11], "O251": [-3.04, 1.64, 0.18], "O82": [2.87, 1.92], "Zn57": [-0.39, -0.53, 3.96], "O95": [-2.97, -2.75, -1.31], "O119": [-0.86, -2.26, -3.5], "In34": [-1.23, -3.64, -2.04], "Ga8": [0.63, -1.38, -4.27], "Zn60": [0.47, 3.72, 2.55]}, "PBEsol's initial-state changes of the near atoms' lines, with no hole, eV": {"O112 1s": 1.57, "O196 1s": 1.82, "O237 1s": 3.53, "Ga12 2p": 1.62, "O85 1s": 2.72, "Ga20 2p": 1.16, "In26 3d": 1.02, "O211 1s": 0.66, "O212 1s": 1.17, "O251 1s": 0.69, "O82 1s": 0.9, "Zn57 2p": 1.36, "O95 1s": 0.51, "O119 1s": 0.61, "In34 3d": 0.95, "Ga8 2p": 0.55, "Zn60 2p": 1.08}}], "agreement_of_the_functionals_on_the_changes": {"margin": 0.1, "all methods": {"on_each_atom's_sign": {"agree": 3, "disagree": 0}, "on_each_pair's_order": {"agree": 3, "disagree": 0}}, "r²SCAN against HSE06": {"on_each_atom's_sign": {"agree": 3, "disagree": 0}, "on_each_pair's_order": {"agree": 3, "disagree": 0}, "mean_difference": -0.04, "mean_absolute_difference_as_percent_of_the_mean_size": 2.0, "mean_absolute_difference_in_changes_between_atoms_as_percent_of_their_mean_size": 0.0}, "PBEsol against HSE06": {"on_each_atom's_sign": {"agree": 3, "disagree": 0}, "on_each_pair's_order": {"agree": 3, "disagree": 0}, "mean_difference": -0.153, "mean_absolute_difference_as_percent_of_the_mean_size": 7.6, "mean_absolute_difference_in_changes_between_atoms_as_percent_of_their_mean_size": 9.1}}, "median minutes for one hole on 32 CPUs, with each functional starting from the last one's orbitals": {"PBEsol": 8.9, "r²SCAN": 8.0, "HSE06": 91.3}, "run_times": ["single points of the ground state in VASP, in PBEsol, then r²SCAN, then HSE06, 2 runs (260 to 261 atoms): 9,254 to 9,524 s each on 32 vCPUs (AMD EPYC).", "single points with a core hole in VASP, in PBEsol, then r²SCAN, then HSE06, 18 runs (260 to 261 atoms): 4,574 to 15,965 s each on 32 vCPUs (AMD EPYC, Intel Xeon)."]}